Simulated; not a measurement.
{"formula": "InHTe", "space_group": "C2/m", "property": "relaxed structure and formation energy", "method": {"name": "r²SCAN+rVV10", "program": "dft", "known_error": "On layered crystals in our tests, it missed measured formation enthalpies by 0.08 eV per atom and volumes by 1.9% on average. Its competing phases and elements may have used any of our builds. Put on one zero, their energies agreed within 0.13 meV per atom in nine of ten, but about one magnetic run in fifty ended in another state."}, "notes": ["The values with spin–orbit coupling rest on a further run, with no atom moved. All the others leave it out.", "The hull is built from a list of measured and predicted phases of these elements, in the same method. Most of those were relaxed by a learned potential and then loosely by DFT, which in a few left the potential's cell as it was.", "The formation energy leaves out zero-point energy, which matters with so much hydrogen.", "The formation energy is relative to fcc In, H₂ molecules and trigonal Te.", "Our list of phases has no other structure of this formula, so none was compared.", "The gap in r²SCAN+rVV10 is typically 20 to 30% too narrow, by our tests.", "With spin–orbit coupling a gap in r²SCAN+rVV10 is usually too narrow, so it needn't be nearer the real one than the gap without."], "structure": {"cell": {"a": 7.478, "b": 4.318, "c": 10.751, "beta": 90.64}, "sites": [["In", "4i", 0.0015, 1, 0.129], ["H", "4i", 0.0491, 1, 0.5064], ["Te", "4i", 0.3297, 1, 0.7432]], "relaxed_in": "r²SCAN+rVV10", "before_relaxation": {"source": "a calculated one from the Open Quantum Materials Database", "space_group": "P-1", "cell": {"a": 4.367, "b": 4.368, "c": 11.215, "alpha": 88.66, "beta": 88.47, "gamma": 60.07}, "sites": [["In", "2i", 0.0052, 0.0031, 0.3748], ["H", "2i", 0.0394, 0.0515, 0.9859], ["Te", "2i", 0.3217, 0.3262, 0.7485]]}}, "values": {"formation_energy_eV_per_atom": -0.272, "energy_above_hull_meV_per_atom": 21, "cohesive_energy_eV_per_atom": 2.77, "band_gap_eV": 1.56, "gap_is_direct": false, "least_direct_gap_eV": 1.77, "density_g_per_cm3": 4.66, "volume_Å3_per_atom": 28.93, "magnetic_order": "none", "formation_energy_with_spin_orbit_eV_per_atom": -0.27, "band_gap_with_spin_orbit_eV": 1.42, "least_direct_gap_with_spin_orbit_eV": 1.64, "dimensions_of_bonding": 2, "is_polar": false, "nearest_neighbours_Å": {"H–H": 0.75, "In–In": 2.77, "In–Te": 2.85}, "neighbours": {"In": "1 In at 2.77 Å and 3 Te at 2.85 Å [InTe₃, with angles of 99°]", "H": "1 H at 0.75 Å", "Te": "3 In at 2.85 Å"}, "lowest_mixture_of_other_formulas": [{"formula": "InTe", "space_group": "R3m", "share_of_atoms": 0.667, "formation_energy_eV_per_atom": -0.439, "structure_is_by_analogy": true}, {"formula": "H2", "space_group": "I4/mmm", "share_of_atoms": 0.333, "formation_energy_eV_per_atom": -0.004, "structure_is_from": "the Materials Project"}], "energy_above_that_mixture_meV_per_atom": 21}, "notes_on_the_results": {"notes": ["DFT reaches this structure both by itself and after a learned potential has taken the relaxation's first steps. No distortion of lower symmetry was looked for, except any that an order of spins or orbitals brings, so the crystal may be unstable against one.", "The crystal's relaxation began in space group P-1 with 6 atoms in the primitive cell, and ended within 0.03 Å of the higher symmetry of space group C2/m.", "Through its 3 Te, In shares corners with 6 In (In–Te–In 99°).", "The strongest bonds, judged by their lengths, form layers and separate H₂ groups, and the shortest contact between those is H–Te at 3.28 Å.", "No moments survive from a start with parallel spins.", "The band gap is indirect, from Γ to the zone-boundary point k = (1, 0, 0). The least direct gap lies at Γ. Here k is in the reciprocal axes of the conventional cell."]}, "run_times": {"relaxation_and_ground_state": ["The learned potential PET-MAD, first guess at the structure, which DFT may not use (6 atoms): 16 s on 4 vCPUs (Intel Xeon).", "r²SCAN+rVV10 single point, 3 runs (6 atoms): from 5 s (40 k-points) to 9 s (60 k-points, spin-polarised) on 4 vCPUs (AMD EPYC), summing to 23 s.", "r²SCAN+rVV10 relaxation, 2 runs (6 atoms): 14 s (60 k-points, 13 steps) and 44 s (252 k-points, 9 steps) on 16 vCPUs.", "r²SCAN+rVV10 relaxation, 2 runs (6 atoms, 40 k-points): 14 s (6 steps) and 19 s (7 steps) on 4 vCPUs (Intel Xeon).", "r²SCAN+rVV10 single point with band energies (6 atoms, 60 k-points, bands at 165 k-points): 4 s on 16 vCPUs (AMD EPYC).", "r²SCAN+rVV10 single point with band energies (6 atoms, 60 k-points, bands at 30 k-points): 6 s on 4 vCPUs (AMD EPYC).", "r²SCAN+rVV10+SOC single point with band energies, 2 runs (6 atoms, 40 k-points): 5 s (with a search for the band edges over many further k-points) and 9 s (bands at 11 k-points) on 16 vCPUs.", "Together these used 25 vCPU-minutes."]}}